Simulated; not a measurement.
{"material": "amorphous Al₂O₃", "defect": "Sc in place of Al", "method": "These results are calculated by density functional theory, in the hybrid HSE06 unless a key names another functional. The film is modelled by 6 periodic cells, with no surface, which were chosen from 8 for a low energy and a wide gap. First the learned potential PET-MAD-S 1.6 quenched them from the melt at about 60 K/ps, with springs to keep hot anions from pairing. r²SCAN then aged each by keeping whichever of over 100 local disturbances lowered it, and r²SCAN+rVV10 relaxed it to zero stress. Plain r²SCAN then relaxed its atoms once more. Each site is a random Al atom of a cell. The film only relaxes about the defect, and isn't melted or annealed with it, so an impurity that was there during growth may be bonded otherwise. Our plane-wave PAW DFT code relaxed each charge at fixed volume and spin, first in r²SCAN (500 eV) from distorted starts and from the neighbouring charges' structures, and then in HSE06 (450 eV) from the best of those, at the k-point (¼, ¼, ¼), with Γ too for the band edges. Spin–orbit coupling and zero-point motion are left out. Charged cells have Kumagai and Oba's correction, and vertical levels that of Gake et al., both in our own code, with the film's dielectric constants from perturbation theory in r²SCAN, at Γ in one to three of its cells.", "known_error": "In our tests, mostly on vacancies, H and main-group guests in oxides and nitrides, a site's thermodynamic level in HSE06 moved by 0.05 eV in VASP at the same structures (root mean square), by 0.2 in a cell four times as large, and by 0.2 with 60% more starts, which moved a mean of six sites by 0.1. Most hardly moved, and a few by 1 eV or more. Those starts moved HSE06's vertical levels by 0.4 eV, and formation energies in both HSE06 and r²SCAN by 0.2, apart from two sites in Si₃N₄. Where we compared them, HSE06's gaps of such cells lay from about 1.5 eV under measured ones (SiO₂ and AlN) to about 1 over (Nb₂O₅), so whether a level near an edge is in a real film's gap isn't settled.", "check_against_measurements": "In HSE06, eleven vertical levels in amorphous oxides were 0.9 eV from measured absorption, photoemission and detrapping energies (root mean square), which misses our bar of 0.6, though an absorption also has the attraction that these leave out. The error in a change was 1.2 eV, against 2.1 for predicting none. HSE06's thermodynamic levels in two silicate glasses failed against redox potentials in melts: under 80% of pairs were in order, and changes were worse than predicting none. A melt compensates each charge and these cells don't, and the errors follow the defect's charge, by about 1 eV for each unit.", "definitions": "A level is the Fermi level at which two relaxed charges are equal in energy, whatever barrier lies between them. A vertical level keeps the atoms of its first charge, and has no attraction between electron and hole. Each method's edges are its own highest filled and lowest empty levels of the same cell with nothing added. They can be tail states, and they and the film's own traps can lie on the miscoordinated atoms that a fast quench leaves. U is the level at which a charge gains an electron less that at which it loses one. It is given only at sites where every carrier is on or beside the defect, and the spin on the Sc changes in both steps with no bond between anions made or broken, so its mean needn't be the difference of the mean levels. A carrier counts as spread if under about half of it lies in a sphere of 15 atoms' volume. So small a cell can't hold a shallow, hydrogen-like state. A state with no unpaired electron is spin-restricted. Each method has its own state of each charge, which is the lowest that it found, except that one with a spread carrier has to be 0.7 eV lower to count, and one with a carrier trapped elsewhere 0.5 eV. Charges that weren't tried can be lower, as the film itself can trap further carriers. A bond is any contact within 0.45 Å of the covalent radii's sum that no third atom bridges at over 80°. Formation energies have the Fermi level at the method's own valence edge, and exchange atoms with hcp Sc and fcc Al. They leave out what the glass itself gained, where undoing the defect shows a gain. If the Sc held all the change, its formal valence would be the charge plus 3. An atom's spin or share is that in its Voronoi cell.", "charges_tried": ["+1", "0", "−1"], "site": "3 of 6", "place_angstrom": [7.13, 4.72, 5.48], "bonds_of_the_Al_that_was_there_in_r2scan": "O at 1.71, O at 1.75, O at 1.79, O at 1.79 Å", "the_host_cells_atoms_by_number_of_bonds_in_r2scan": {"Al": {"4": 24, "5": 19, "6": 1}, "O": {"2": 4, "3": 59, "4": 3}}, "structure_before_relaxing_made_from_the_r2scan_host": {"lattice_angstrom": [[10.36, -0.039, 0.271], [-0.034, 10.699, -0.003], [0.277, 0.0, 10.578]], "positions_angstrom": {"Al1": [6.64, 3.49, 2.89], "Al2": [4.87, 0.6, 7.61], "Al3": [2.27, 4.06, 1.76], "Al4": [3.29, 3.56, 9.6], "Al5": [0.26, 8.84, 6.88], "Al6": [3.86, 2.22, 3.16], "Al7": [3.17, 7.87, 3.93], "Al8": [5.97, -0.2, 2.23], "Al9": [10.06, 8.43, 10.14], "Al10": [8.07, 2.17, 9.55], "Al11": [4.71, -0.04, 4.65], "Al12": [8.14, 10.13, 8.16], "Al13": [0.46, 6.26, 5.13], "Al14": [3.46, 5.35, 4.43], "Al15": [5.37, 5.02, 0.51], "Al16": [1.55, 4.8, 7.58], "Al17": [10.1, 0.79, 10.67], "Al18": [1.89, 7.46, 0.78], "Al19": [8.29, 7.27, 4.02], "Al20": [7.85, 9.95, 4.78], "Al21": [5.95, 6.98, 3.01], "Al22": [2.87, 0.37, 9.79], "Al23": [0.23, 5.87, 2.11], "Al24": [1.54, 1.74, 7.71], "Al25": [4.91, 2.13, 0.48], "Al26": [2.73, 7.64, 8.69], "Al27": [7.89, 6.03, 0.9], "Al28": [6.01, 8.45, 6.64], "Al29": [8.56, 1.35, 2.71], "Al30": [9.77, 3.57, 4.16], "Al31": [2.48, 9.98, 6.29], "Al32": [5.62, 10.11, 9.77], "Al33": [0.95, 1.42, 2.79], "Al34": [4.57, 7.96, 0.97], "Al35": [2.71, 10.08, 2.18], "Al36": [9.54, 3.67, 7.27], "Al37": [4.51, 5.61, 7.4], "Al38": [10.14, 9.27, 2.44], "Al39": [4.81, 3.06, 5.75], "Al40": [7.15, 7.49, 9.43], "Al41": [9.93, 0.85, 5.75], "Al42": [10.46, 4.06, 10.46], "Al43": [6.22, 3.58, 8.28], "O44": [9.73, 6.1, 3.99], "O45": [8.01, 3.18, 8.09], "O46": [0.76, 10.31, 5.93], "O47": [9.71, 9.16, 8.56], "O48": [5.12, 10.07, 6.33], "O49": [7.03, 6.0, 4.34], "O50": [5.39, 2.39, 2.24], "O51": [5.5, 8.72, 2.36], "O52": [8.98, 8.91, 3.73], "O53": [2.1, 6.56, 4.51], "O54": [1.24, 0.91, 9.28], "O55": [1.8, 3.81, 10.6], "O56": [6.08, 3.57, 4.6], "O57": [1.96, 5.85, 1.54], "O58": [8.75, 4.0, 5.64], "O59": [3.99, 3.88, 0.65], "O60": [2.33, 10.07, 0.54], "O61": [8.89, 0.64, 4.27], "O62": [9.52, 5.29, 1.0], "O63": [4.83, 7.33, 7.3], "O64": [8.72, 0.54, 9.47], "O65": [9.81, 9.76, 0.74], "O66": [3.24, 9.4, 4.8], "O67": [7.5, 0.5, 1.72], "O68": [6.82, 5.84, 10.0], "O69": [4.52, 6.76, 4.11], "O70": [0.61, 4.18, 2.72], "O71": [6.48, 0.24, 8.48], "O72": [6.27, 4.9, 6.99], "O73": [6.35, -0.06, 4.04], "O74": [3.4, 4.04, 3.31], "O75": [10.36, 2.04, 7.15], "O76": [5.26, 6.37, 12.15], "O77": [8.5, 10.51, 6.46], "O78": [2.94, 0.8, 7.09], "O79": [3.82, 1.87, 9.85], "O80": [7.62, 7.09, 2.31], "O81": [2.41, 2.12, 2.14], "O82": [4.13, 1.72, 4.85], "O83": [1.13, 10.33, 2.92], "O84": [2.72, 6.01, 7.96], "O85": [10.08, 7.45, 6.29], "O86": [6.79, 4.61, 1.56], "O87": [3.88, 4.59, 5.97], "O88": [6.04, 8.53, 10.32], "O89": [5.19, 0.34, 0.63], "O90": [4.09, 0.24, 2.92], "O91": [7.08, 8.35, 5.21], "O92": [0.41, 2.14, 4.32], "O93": [2.04, 8.68, 7.39], "O94": [2.98, 8.29, 2.2], "O95": [10.09, 1.34, 1.84], "O96": [8.33, 3.04, 3.17], "O97": [6.45, 2.78, 9.97], "O98": [4.09, 10.17, 8.88], "O99": [7.21, 8.49, 7.98], "O100": [10.36, 4.52, 8.72], "O101": [8.67, 7.4, 10.3], "O102": [3.35, 7.56, -0.3], "O103": [0.7, 4.76, 6.04], "O104": [5.34, 2.32, 7.24], "O105": [2.33, 3.29, 8.04], "O106": [1.25, 7.65, 9.76], "O107": [4.68, 4.48, 8.83], "O108": [9.48, 2.62, 10.47], "O109": [10.73, 7.66, 2.03], "Sc110": [7.13, 4.72, 5.48]}}, "gap_in_hse06_ev": 5.53, "gap_in_r2scan_ev": 4.41, "levels": [{"charges": "+1/0", "above_valence_edge_in_hse06_ev": 0.93, "below_conduction_edge_in_hse06_ev": 4.59, "above_valence_edge_in_r2scan_ev": 0.14, "notes_on_hse06": ["Here a carrier lies mainly on the film's atoms beyond the defect's first neighbours at charge +1, in a trap that the film has anyway or that the defect made."]}, {"charges": "0/−1", "above_valence_edge_in_hse06_ev": 5.51, "below_conduction_edge_in_hse06_ev": 0.01, "above_valence_edge_in_r2scan_ev": 4.6}], "vertical_levels": [{"from_charge": "−1", "to_charge": "0", "above_valence_edge_in_hse06_ev": 4.0, "below_conduction_edge_in_hse06_ev": 1.53}], "states_in_hse06": [{"charge": "+1", "unpaired_electrons": 1, "carriers": "some trapped elsewhere in the film", "lowest_of_the_charges_tried_at_fermi_levels": "below 0.93 eV", "formation_energy_in_r2scan_ev": -0.37, "correction_included_in_hse06_ev": 0.36, "bonds_of_the_added_Sc": "O at 1.92, O at 1.95, O at 1.98, O at 2.00 Å", "atoms_with_most_spin": [{"atom": "O91", "spin": 0.74, "from_the_added_atom_angstrom": 3.7, "bonds": "Al at 1.81, Al at 1.89 Å"}, {"atom": "O49", "spin": 0.14, "from_the_added_atom_angstrom": 2.0, "bonds": "Al at 1.76, Al at 1.94, Sc at 1.95 Å"}], "other_minima": [{"uncorrected_energy_over_this_in_hse06_ev": 0.2, "unpaired_electrons": 1}], "unpaired_electrons_tried_in_either_method": [1], "starts": {"HSE06": 3, "r²SCAN": 12}, "largest_force_ev_per_angstrom": 0.035, "relaxed_positions_of_atoms_that_moved_over_0.15_angstrom": {"Al2": [4.77, 0.76, 7.7], "Al19": [8.57, 7.23, 3.63], "Al27": [7.89, 5.92, 0.76], "Al28": [5.72, 8.63, 6.9], "O48": [4.87, 10.18, 6.41], "O49": [7.14, 6.69, 4.5], "O56": [6.06, 3.82, 4.53], "O58": [8.9, 3.94, 5.63], "O63": [4.61, 7.44, 7.53], "O72": [6.2, 5.1, 7.17], "O80": [7.64, 6.95, 2.17], "O91": [6.58, 8.69, 5.3], "Sc110": [7.25, 5.05, 5.56]}}, {"charge": "0", "unpaired_electrons": 0, "lowest_of_the_charges_tried_at_fermi_levels": "above 0.93 eV and below 5.51 eV", "formation_energy_in_r2scan_ev": -0.23, "bonds_of_the_added_Sc": "O at 1.88, O at 1.93, O at 1.99, O at 2.04 Å", "unpaired_electrons_tried_in_either_method": [0], "starts": {"HSE06": 1, "r²SCAN": 11}, "largest_force_ev_per_angstrom": 0.043, "relaxed_positions_of_atoms_that_moved_over_0.15_angstrom": {"Al10": [7.97, 2.04, 9.6], "Al14": [3.13, 5.34, 4.6], "Al16": [1.67, 4.75, 7.4], "Al30": [9.9, 3.47, 4.21], "Al36": [9.49, 3.37, 7.42], "O45": [7.92, 3.02, 8.09], "O46": [0.76, 10.15, 5.87], "O53": [1.99, 6.8, 4.33], "O58": [9.17, 3.97, 5.78], "O72": [6.29, 4.96, 7.21], "O75": [10.42, 1.89, 7.15], "O85": [10.09, 7.25, 6.45], "O100": [10.43, 4.44, 8.52], "O103": [1.37, 4.88, 5.68], "Sc110": [7.33, 4.81, 5.59]}}, {"charge": "−1", "unpaired_electrons": 1, "carriers": "on or beside the defect", "lowest_of_the_charges_tried_at_fermi_levels": "above 5.51 eV", "formation_energy_in_r2scan_ev": 4.37, "correction_included_in_hse06_ev": 0.13, "bonds_of_the_added_Sc": "O at 1.92, O at 1.95, O at 2.01, O at 2.12 Å", "atoms_with_most_spin": [{"atom": "Sc110", "spin": 0.37}, {"atom": "Al36", "spin": 0.19, "from_the_added_atom_angstrom": 2.9, "bonds": "O at 1.82, O at 1.86, O at 1.89, O at 1.90, O at 2.04 Å"}], "unpaired_electrons_tried_in_either_method": [1], "starts": {"HSE06": 1, "r²SCAN": 10}, "largest_force_ev_per_angstrom": 0.024, "relaxed_positions_of_atoms_that_moved_over_0.15_angstrom": {"Al30": [9.81, 3.38, 4.08], "O49": [6.92, 6.15, 4.22], "O58": [8.91, 3.62, 5.55], "O72": [6.05, 4.77, 7.01], "O85": [10.16, 7.61, 6.18], "O92": [0.54, 2.05, 4.28], "O107": [4.66, 4.54, 8.97], "Sc110": [7.39, 4.92, 5.61]}}]}